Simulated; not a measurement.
{"formula": "Sr2Au15Sn2", "space_group": "R-3m", "property": "optical response and colour of a metal", "method": {"name": "r²SCAN", "program": "dft", "known_error": "In our tests on 21 metals, its reflectance near 633 nm missed the measured one by 4 percentage points in the median, but by 19 to 28 in copper, TiN and AuAl₂, and in an earlier test by 38 in VN."}, "notes": ["The spectrum is that of independent particles, without local fields or spin–orbit coupling. The free electrons' damping isn't calculated, but taken as 0.1 eV. The transitions between bands are smeared by 0.1 eV, and their lifetimes, which would smooth peaks and dips, are left out.", "A reflectance is a flat surface's at normal incidence, and the colour is that of its mirror reflection in daylight. They and ε are means over polarisations. The film is free-standing and has that mean ε, and the sunlight is AM1.5G. The sphere is far smaller than the wavelength, and a value for a range is a mean over photon energy.", "r²SCAN puts the filled d bands of Au too high, so any transitions from them begin too low, in a true metal by some tenths of an eV.", "The lowest plasmon is taken as the first energy at which ε₁ rises through zero with an ε₂ under 2, or under 5 if that zero is sharp."], "structure": {"cell": {"a": 9.869, "c": 13.916}, "sites": [["Sr", "6c", 0, 0, 0.3499], ["Au", "9d", 0.5, 0, 0.5], ["Au", "18f", 0.3299, 0, 0], ["Au", "18h", 0.1637, 0.8363, 0.4976], ["Sn", "6c", 0, 0, 0.1011]], "relaxed_in": "r²SCAN", "starting_structure": "a calculated one from the Alexandria database"}, "values": {"unscreened_plasma_energy_of_free_electrons_eV": 4.2, "least_unscreened_plasma_energy_over_polarisations_eV": 3.57, "polarisation_of_plasmon_and_onset": "along c", "lowest_plasmon_eV": null, "interband_onset_eV": null, "reflectance_percent": {"450 nm": 51, "550 nm": 58, "633 nm": 67, "650 nm": 68}, "permittivity_at_633_nm": {"ε1": -9.4, "ε2": 13}, "interband_ε2": {"0.5 eV": 97, "0.75 eV": 53, "1 eV": 41, "1.25 eV": 33, "1.5 eV": 21, "2 eV": 12, "3 eV": 9.5, "5 eV": 5.0}, "plasmonic_quality_−ε1/ε2_at_633_nm": 0.72, "colour_CIELAB": {"L*": 81, "a*": 4, "b*": 7, "C*": 8}, "sunlight_absorbed_by_an_opaque_piece_percent": 32, "daylight_through_a_10_nm_film_percent": 34, "width_of_hyperbolic_range_eV": 0.0, "absorption_of_a_small_sphere_in_water_um2_per_um3": {"400 to 700 nm": 23, "700 to 1350 nm": 3.8}, "mean_interband_ε2_from_800_to_2500_nm": 44}, "ground_state": {"method": "r²SCAN", "program": "dft", "energy_above_hull_meV_per_atom": 25, "magnetic_order": "none"}, "notes_on_the_results": {"notes": ["The free electrons' plasma energy is 4.20 eV (3.6 across c and 5.2 along c). The plasmon is given for light polarised along c, where the crystal conducts best. That polarisation's ε₁ first rises through zero at 6.22 eV, but with an ε₂ of 3.3 that is too damped to count as a plasmon. With such a loss a zero counts only if its width is under a fifth of its energy, and this one's width is 3.87 eV. That polarisation has no plasmon up to 22 eV.", "For light polarised along c, the ε₂ of the transitions between bands is already over 1 at 0.3 eV, the lowest energy that is looked at, so no onset is given.", "At 633 nm, by axis, ε is −7.6 + 16i across c and −13 + 7.2i along c. Depending on the polarisation, it reflects 61% across c and 78% along c, a contrast of 17 points.", "The absorption of a small sphere of it in water has no strong, clear peak between 0.5 and 5 eV, but rises to 88 μm² per μm³ by 5 eV. The sphere's plasmon needs ε₁ near −3.5 and a small ε₂.", "From 6.22 eV to 6.63 eV, ε₁ is negative for one polarisation and positive for another. But to count as hyperbolic it has to be larger in size than ε₂ in both, and no such range is 0.05 eV wide. Within that stretch it comes nearest at 6.38 eV, where ε is −0.37 + 3.5i across c and 0.36 + 3.3i along c."]}, "run_times": {"this_property": ["r²SCAN single point with independent-particle optics (19 atoms, 175 k-points, 291 bands, k·p interpolation between the k-points): 47 s on 16 vCPUs (AMD EPYC)."]}}